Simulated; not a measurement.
{"subject": "ZnSe with In on 6.25% of the Zn sites (1.4×10²¹ cm⁻³)", "series": ["Dopants on 6.25% of the Zn sites of ZnSe (1.4×10²¹ cm⁻³)", "In on Zn in ZnSe"], "host": {"name": "ZnSe", "space_group": "F-43m", "conventional_vectors_ang": {"a": [5.667, 0.0, 0.0], "b": [0.0, 5.667, 0.0], "c": [0.0, 0.0, 5.667]}, "about": "Its lattice was relaxed beforehand in our DFT code, with r²SCAN.", "conduction_edge_at": "Γ", "valence_edge_at": "Γ"}, "cell": {"about": "One neutral dopant in a periodic cell with the undoped lattice, so the dopants form an ordered array, all of them substitutional, with no pairs, clusters or compensating defects. It doesn't show whether so much can be dissolved, or how much of it would be active in a real sample. In particular, one neutral dopant can't form a negative DX centre by taking another's electron.", "formula": "Zn15Se16In", "nearest_dopants_apart_ang": 9.8, "vectors_ang": [[-5.667, 5.667, 5.667], [5.667, -5.667, 5.667], [5.667, 5.667, -5.667]]}, "structure": {"method": "r²SCAN in VASP 6.6.1 (our patched build), on a k-mesh of 3×3×3, through Γ, with our own optimiser. PBEsol first relaxed 6 starts with no symmetry in a cell of 64 atoms: the dopant on its site, with its neighbours moved out or in, with a bond broken in either of two ways, and shaken. r²SCAN then relaxed the lowest few there, each with the symmetry that it nearly had, and the best once more with no symmetry and a bond stretched. The lowest, and up to three others that might be lower at this concentration, were then relaxed in this cell. A form with less symmetry is taken only if it's lower by about 0.03 eV. In r²SCAN, a dopant whose valence differs from the replaced atom's began with a moment, and unless one is given lost it, or was lower without it. A hybrid's own relaxation, which wasn't run, might trap a carrier that this leaves free.", "site": "Zn site, beside 4 Se", "point_group": "-43m", "keeps_the_site's_symmetry": true, "dopant's_move_ang": 0.0, "bonds_ang": ["Se 2.708", "Se 2.708", "Se 2.708", "Se 2.708"], "moment_bohr_magnetons": 0.93, "the_replaced_atom's_bonds_ang": ["Se 2.454", "Se 2.454", "Se 2.454", "Se 2.454"], "atoms_near_the_dopant_ang": ["In 0.000 0.000 0.000", "Se 1.563 -1.563 -1.563", "Se -1.563 1.563 -1.563", "Se -1.563 -1.563 1.563", "Se 1.563 1.563 1.563", "Zn 0.005 -2.879 2.879", "Zn 0.005 2.879 -2.879", "Zn -2.879 0.005 2.879", "Zn 2.880 2.880 -0.005", "Zn 2.880 -0.005 2.880", "Zn -2.879 2.879 0.005", "Zn -0.005 2.880 2.880", "Zn -0.005 -2.879 -2.879", "Zn 2.879 0.005 -2.879", "Zn 2.879 -2.879 0.005", "Zn -2.879 -0.005 -2.879", "Zn -2.879 -2.879 -0.005"]}, "lattice_strain": {"method": "r²SCAN in VASP 6.6.1 (our patched build): the doped cell's stress, less the undoped cell's and corrected for the plane waves' cutoff and the forces left on its atoms, over the host's stiffness. This is the strain that would free the cell, to first order, averaged over the dopant's orientations. It includes the free carriers' own effect. The bands below are at the undoped lattice, and the gap's further change is the undoped host's under this strain, in r²SCAN.", "known_error": "Against measured lattices, for 17 dopants in Si, Ge, diamond, GaAs, GaSb and two oxides, the median error in the strain over the dopants' density was 0.25 Å³, or 9%, with every sign right, which passed our check. In those oxides, Nb's in SrTiO₃ was 1% too large, and Sn's in In₂O₃ 37% too small. It has no layered host.", "mean_linear_strain_percent": 0.94, "linear_strain_over_the_dopants'_density_ang3": 6.84, "gap's_further_change_eV": -0.121}, "bands": {"method": "Each method is a self-consistent run in VASP 6.6.1 (our patched build) on the structure above, with a Gaussian smearing of 0.08 eV and no spin–orbit coupling. Our own script unfolds its orbitals by projecting them on the host's Bloch states. A doped cell's band edge is where most of the weight of the host's edge state has gone, so the dopant's own states may lie in the gap beyond it. Where the dopant splits degenerate states, an edge or valley is the mean of those that fold onto one k-point of the cell. Changes are from the same cell with no dopant, and an edge's own shift is against the mean potential at the cores of the host's atoms beyond the dopant's neighbours. A share on an atom is that of the weight within all the atoms' spheres. Carriers count as free where over half of their orbital (or 35%, if that gives a whole number of them) lies on the host's few states nearest the edge, or nearly all on its nearest dozen, and the edge itself holds some. Two filled orbitals that share one such state evenly count as one. The plane waves reach 430 eV, with the PAW files In_d_GW, Se_GW and Zn_GW. Levels are from the doped cell's valence edge, and their ranges are over the k-points that were run. The dopant's own are the states with over a quarter of their weight on it, within the energies that were looked at. For these levels, an edge that isn't well defined is taken as the undoped cell's, aligned by the potential at the cores, or, in a cell with no free carriers or partly filled band, as its lowest empty level, if that is higher.", "known_error": "Which of a dopant's carriers are bound, and its own levels, weren't checked against measurements, and one dopant in a cell can't be a mixture of charge states. Mo on 6.25% of In₂O₃'s In sites has no free electrons here in HSE06, though measured Mo-doped films have 2 to 5×10²⁰ cm⁻³. In our tests on F in ZnO and Al in Si, a cutoff of 620 eV with finer grids moved the meta-GGAs' change of gap, Fermi level and mass by at most 1%. For Al in 54 atoms of Si, a finer k-mesh moved HSE06's by 3%, 1% and under 1%. The array's shape matters. For 147 dopants in two shapes of cell, scaled to one concentration, r²SCAN's change of gap differed by a median of 0.012 eV (28% of it), and for one in ten by over 0.04 eV, or more than its own size.", "HSE06, a screened hybrid": {"k_mesh": "2×2×2, shifted off Γ", "spin": "It was started with a moment, and the array's moments are all parallel. An edge's level is the two spins' mean.", "outcome": "The dopant mixes so strongly with the host's conduction band that its electrons are neither clearly free nor clearly bound, so they are given no number, Fermi level or mass.", "moment_bohr_magnetons": {"in_the_dopant's_sphere": 0.31, "in_its_neighbours'": 0.36}, "undoped_gap_eV": 2.377, "conduction_edge": {"note": "It isn't well defined, since the dopant spreads its weight over levels that lie well apart.", "split_in_the_majority_spin_between": [{"shift_eV": -0.523, "weight_percent": 75}, {"shift_eV": 0.781, "weight_percent": 24}]}, "valence_edge": {"shift_eV": 0.003, "weight_kept_percent": 97, "on_the_dopant_percent": 0.8, "minority_spin_over_majority_eV": 0.038}, "gap_between_the_cell's_filled_and_empty_bands_at_the_k_points_run_eV": -0.272, "dopant's_own_levels": [{"shell": "s", "lies": "in the conduction band", "spin": "majority", "mean_eV": 2.46, "range_eV": [2.33, 2.5], "filled_percent": 100, "on_the_dopant_percent": 40}, {"shell": "s", "lies": "in the conduction band", "spin": "minority", "mean_eV": 3.25, "range_eV": [3.13, 3.29], "filled_percent": 0, "on_the_dopant_percent": 37}], "energies_looked_at_eV": [-1.1, 5.9], "notes": ["The cell's own gap is negative, as its filled and empty bands overlap."]}, "r²SCAN, a meta-GGA": {"k_mesh": "6×6×6, shifted off Γ", "spin": "It was started with a moment, and the array's moments are all parallel. An edge's level is the two spins' mean.", "outcome": "The dopant mixes so strongly with the host's conduction band that its electrons are neither clearly free nor clearly bound, so they are given no number, Fermi level or mass.", "moment_bohr_magnetons": {"cell": 0.86, "in_the_dopant's_sphere": 0.26, "in_its_neighbours'": 0.31}, "undoped_gap_eV": 1.85, "gap_change_eV": -0.214, "conduction_edge": {"shift_eV": -0.219, "weight_kept_percent": 86, "on_the_dopant_percent": 16.0, "split_in_the_majority_spin_between": [{"shift_eV": -0.298, "weight_percent": 86}, {"shift_eV": 0.854, "weight_percent": 13}], "minority_spin_over_majority_eV": 0.158}, "valence_edge": {"shift_eV": -0.005, "weight_kept_percent": 97, "on_the_dopant_percent": 0.7, "minority_spin_over_majority_eV": 0.021}, "gap_between_the_cell's_filled_and_empty_bands_at_the_k_points_run_eV": -0.604, "dopant's_own_levels": [{"shell": "s", "lies": "in the conduction band", "spin": "majority", "mean_eV": 2.24, "range_eV": [2.0, 2.32], "filled_percent": 92, "on_the_dopant_percent": 40}, {"shell": "s", "lies": "in the conduction band", "spin": "minority", "mean_eV": 2.62, "range_eV": [2.44, 2.71], "filled_percent": 1, "on_the_dopant_percent": 40}], "energies_looked_at_eV": [-1.0, 5.1], "notes": ["The cell's own gap is negative, as its filled and empty bands overlap."]}, "TASK, a meta-GGA made for band gaps": {"k_mesh": "6×6×6, shifted off Γ", "spin": "It was started with a moment, and the array's moments are all parallel. An edge's level is the two spins' mean.", "outcome": "The dopant mixes so strongly with the host's conduction band that its electrons are neither clearly free nor clearly bound, so they are given no number, Fermi level or mass.", "moment_bohr_magnetons": {"in_the_dopant's_sphere": 0.19, "in_its_neighbours'": 0.34}, "undoped_gap_eV": 2.808, "conduction_edge": {"note": "It isn't well defined, since the dopant spreads its weight over levels that lie well apart.", "split_in_the_majority_spin_between": [{"shift_eV": -0.687, "weight_percent": 58}, {"shift_eV": 0.484, "weight_percent": 41}]}, "valence_edge": {"shift_eV": 0.01, "weight_kept_percent": 97, "on_the_dopant_percent": 0.7, "minority_spin_over_majority_eV": 0.027}, "gap_between_the_cell's_filled_and_empty_bands_at_the_k_points_run_eV": 0.103, "impurity_bands_in_the_gap": [{"spin": "majority", "mean_eV": 2.46, "range_eV": [2.11, 2.52], "filled_percent": 100, "on_the_dopant_percent": 33, "on_its_neighbours_percent": 52, "can_hold_electrons": 1}], "dopant's_own_levels": [{"shell": "s", "lies": "in the gap", "spin": "majority", "mean_eV": 2.46, "range_eV": [2.23, 2.52], "filled_percent": 100, "on_the_dopant_percent": 33}, {"shell": "s", "lies": "in the conduction band", "spin": "minority", "mean_eV": 3.29, "range_eV": [3.02, 3.37], "filled_percent": 0, "on_the_dopant_percent": 43}], "energies_looked_at_eV": [-1.1, 6.3]}, "LAK, a meta-GGA made for gaps and bonding": {"k_mesh": "6×6×6, shifted off Γ", "spin": "It was started with a moment, and the array's moments are all parallel. An edge's level is the two spins' mean.", "outcome": "The dopant mixes so strongly with the host's conduction band that its electrons are neither clearly free nor clearly bound, so they are given no number, Fermi level or mass.", "moment_bohr_magnetons": {"cell": 0.95, "in_the_dopant's_sphere": 0.26, "in_its_neighbours'": 0.37}, "undoped_gap_eV": 2.324, "conduction_edge": {"note": "It isn't well defined, since the dopant spreads its weight over levels that lie well apart.", "split_in_the_majority_spin_between": [{"shift_eV": -0.463, "weight_percent": 72}, {"shift_eV": 0.628, "weight_percent": 27}]}, "valence_edge": {"shift_eV": 0.003, "weight_kept_percent": 97, "on_the_dopant_percent": 0.8, "minority_spin_over_majority_eV": 0.025}, "gap_between_the_cell's_filled_and_empty_bands_at_the_k_points_run_eV": -0.186, "dopant's_own_levels": [{"shell": "s", "lies": "in the conduction band", "spin": "majority", "mean_eV": 2.33, "range_eV": [2.01, 2.4], "filled_percent": 97, "on_the_dopant_percent": 39}, {"shell": "s", "lies": "in the conduction band", "spin": "minority", "mean_eV": 3.07, "range_eV": [2.88, 3.14], "filled_percent": 0, "on_the_dopant_percent": 42}], "energies_looked_at_eV": [-1.0, 5.8], "notes": ["The cell's own gap is negative, as its filled and empty bands overlap."]}}, "run_times": ["PBEsol relaxation of a doped cell in VASP, 6 runs (64 atoms): 461 to 1,013 s each on 8 vCPUs (AMD EPYC).", "r²SCAN relaxation of a doped cell in VASP, 3 runs (64 atoms): 1,705 to 9,782 s each on 32 vCPUs (AMD EPYC, Intel Xeon).", "r²SCAN relaxation of a doped cell in VASP (32 atoms): 701 s on 16 vCPUs (AMD EPYC).", "r²SCAN stress of the doped cell in VASP (32 atoms): 1,696 s on 16 vCPUs (AMD EPYC).", "r²SCAN stress of the undoped cell in VASP (32 atoms): 493 s on 16 vCPUs (AMD EPYC).", "r²SCAN bands of the doped cell in VASP (32 atoms): 802 s on 32 vCPUs (AMD EPYC).", "r²SCAN bands of the undoped cell in VASP (32 atoms): 523 s on 16 vCPUs (AMD EPYC).", "r²SCAN bands of the undoped cell with carriers in a uniform background in VASP (32 atoms): 524 s on 16 vCPUs (AMD EPYC).", "TASK bands of the doped cell in VASP (32 atoms): 730 s on 32 vCPUs (AMD EPYC).", "TASK bands of the undoped cell in VASP (32 atoms): 329 s on 32 vCPUs (AMD EPYC).", "LAK bands of the doped cell in VASP (32 atoms): 670 s on 32 vCPUs (AMD EPYC).", "LAK bands of the undoped cell in VASP (32 atoms): 379 s on 32 vCPUs (Intel Xeon).", "HSE06 bands of the doped cell in VASP (32 atoms): 2,762 s on 32 vCPUs (AMD EPYC).", "HSE06 bands of the undoped cell in VASP (32 atoms): 1,000 s on 32 vCPUs (AMD EPYC).", "HSE06 bands of the undoped cell with carriers in a uniform background in VASP (32 atoms): 1,131 s on 32 vCPUs (AMD EPYC)."]}